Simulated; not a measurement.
{"formula": "CsInTe2", "space_group": "C2/c", "property": "relaxed structure and ground state", "method": {"name": "rev-vdW-DF2", "program": "VASP 6.6.1", "in_general": "The crystal is relaxed with density functional theory in VASP, a plane-wave PAW code, using rev-vdW-DF2, a nonlocal van der Waals functional, with spin. DFT starts from a learned potential's guess (PET-MAD or PET-OMat) where that lies near the starting structure, and from the starting structure too where the guess goes far. A few collinear magnetic orders are tried wherever a moment survives, and the relaxation keeps the starting symmetry unless such an order lowers it. All this is at 0 K, for perfectly ordered crystals, without zero-point energy, spin–orbit coupling or a Hubbard U. VASP gives the energies, forces and stresses, and our own optimiser moves the atoms and the cell, with the stress corrected for the finite cutoff.", "caveats": ["Spin–orbit coupling, which is left out, may narrow this gap. In our tests on 257 tellurides, pooled over methods from PBE and r²SCAN to hybrids and G₀W₀, it took 0.2 eV off the gap in the median, and up to 0.6."]}, "structure": {"cell": {"a": 12.413, "b": 12.412, "c": 18.237, "beta": 99.72}, "sites": [["Cs", "8f", 0.0339, 0.1861, 0.3984], ["Cs", "8f", 0.2168, 0.4355, 0.1136], ["In", "8f", 0.1028, 0.1869, 0.6642], ["In", "8f", 0.1468, 0.4374, 0.8325], ["Te", "4e", 0, 0.4175, 0.25], ["Te", "4e", 0, 0.9564, 0.25], ["Te", "8f", 0.0489, 0.3125, 0.9317], ["Te", "8f", 0.2034, 0.0591, 0.5665], ["Te", "8f", 0.2312, 0.1877, 0.2526]], "relaxed_in": "rev-vdW-DF2", "starting_structure": "a measured one from the Crystallography Open Database", "before_relaxation": {"space_group": "C2/c", "cell": {"a": 12.355, "b": 12.362, "c": 18.105, "beta": 99.89}, "sites": [["Cs", "8f", 0.0361, 0.1874, 0.3966], ["Cs", "8f", 0.2154, 0.4372, 0.1108], ["In", "8f", 0.1031, 0.1877, 0.6654], ["In", "8f", 0.1458, 0.4369, 0.8336], ["Te", "4e", 0, 0.4222, 0.25], ["Te", "4e", 0, 0.9527, 0.25], ["Te", "8f", 0.0461, 0.3127, 0.9304], ["Te", "8f", 0.2049, 0.0614, 0.5698], ["Te", "8f", 0.235, 0.1878, 0.2507]]}}, "values": {"volume_Å3_per_atom": 43.27, "density_g_per_cm3": 4.83, "formation_energy_eV_per_atom": -0.728, "band_gap_eV": 1.32, "least_direct_gap_eV": 1.32, "magnetic_order": "none"}, "measured": ["Measured at an unlisted temperature: a = 12.355 Å, b = 12.362 Å, c = 18.105 Å and β = 99.89° (Lin et al., Inorganic Chemistry, 2013; COD 4336326). The relaxed volume is 1.7% larger. In the measured cell, the relaxed fractional coordinates put every atom within 0.07 Å of its measured place."], "notes_on_the_results": {"notes": ["Relaxed CsInTe₂: space group C2/c, 32 atoms in the primitive cell, 43.27 Å³ per atom, 4.83 g/cm³", "Neighbours: Cs1 has 8 Te at 3.76 to 4.51 Å and 2 Cs at 4.37 and 4.42 Å. Cs2 has 8 Te at 3.90 to 4.52 Å, 2 Cs at 4.37 and 4.42 Å and 2 In at 4.51 and 4.55 Å. In1 and In2 have 4 Te at 2.81 to 2.83 Å [InTe₄ tetrahedron, angles 101 to 115°]. Te1, Te2 and Te5 have 2 In at 2.81 Å (100 to 102° apart) and 4 Cs at 3.90 to 3.97 Å. Te3 has 2 In at 2.81 Å (103° apart) and 4 Cs (2 at 3.77 to 3.92 and 2 at 4.41 to 4.52 Å). Te4 has 2 In at 2.82 and 2.83 Å (102° apart) and 4 Cs at 3.76 to 4.51 Å.", "Formation energy: −0.728 eV per atom, from bcc Cs (space group Im-3m), tetragonal In (space group I4/mmm) and trigonal Te (space group P3_121).", "Magnetism: no moments survive from a start with parallel spins.", "Band gap (rev-vdW-DF2): 1.32 eV, direct, at Γ. Spin–orbit coupling, which is left out, may narrow this gap. In our tests on 257 tellurides, pooled over methods from PBE and r²SCAN to hybrids and G₀W₀, it took 0.2 eV off the gap in the median, and up to 0.6."]}, "run_times": {"this_calculation": ["The learned potential PET-MAD, first guess at the structure, which DFT may not use (32 atoms): 13 s on 4 vCPUs (AMD EPYC).", "VASP, rev-vdW-DF2 single point (32 atoms, 4 k-points, spin-polarised, light settings): 3.9 min on 32 vCPUs (AMD EPYC).", "The learned potential PET-OMat, finite-difference Hessian to precondition DFT's relaxation, 2 runs (32 atoms): 10 s each on 4 vCPUs (Intel Xeon).", "VASP, rev-vdW-DF2 relaxation, 2 runs (32 atoms): 20 min (4 k-points, 4 steps) and 23 min (18 k-points, 3 steps) on 32 vCPUs (Intel Xeon).", "VASP, rev-vdW-DF2 single point with band energies (32 atoms, 9 k-points, bands at 85 k-points): 29 min on 32 vCPUs (AMD EPYC).", "Together these used 40 vCPU-hours."]}}